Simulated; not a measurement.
{"formula": "K2ErYTe4", "space_group": "P2/m", "property": "relaxed structure and formation energy", "method": {"name": "r²SCAN+rVV10", "program": "our DFT code"}, "notes": ["A learned potential took the relaxation's first steps, and DFT finished it. No distortion of lower symmetry was looked for, except any that an order of spins or orbitals brings, so the crystal may be unstable against one.", "The values with spin–orbit coupling rest on a further run, with no atom moved. All the others leave it out. In our tests on six compounds, our DFT code and VASP differed by 0.01 eV per atom on average in the coupling's effect on the formation energy.", "The hull is built from a list of measured and predicted phases of these elements, in the same method. Most of those were relaxed by a learned potential and then loosely by DFT, which in a few left the potential's cell as it was.", "A label such as K1 counts that element's sites, in the structure's order.", "The formation energy is relative to bcc K, hcp Er (taken without spin, though weak 5d moments would lower that metal by about 20 meV per atom in r²SCAN with 4f frozen), hcp Y (ferromagnetic in r²SCAN+rVV10, unlike the real metal; the moments lower that metal by about 40 meV per Y atom) and trigonal Te.", "Our list of phases has no other structure of this formula, so none was compared.", "Er is calculated as trivalent, with its 4f electrons held in the core, so their moment and levels are left out. Its PAW file is pslibrary's, regenerated with an added f projector that was set by agreement with VASP.", "Holding 4f in the core leaves false steps in formation energy from one lanthanide to the next. The energy above the hull mostly cancels these steps. A frozen 4f shell overstates the lanthanides' contraction. In our r²SCAN tests against measured cells, insulators' volumes were typically 2% too large with Pr or Nd and 1 to 2% too small with Dy to Tm, against 0.5% too large with Y, La or Lu.", "The gap in r²SCAN+rVV10 is typically 20 to 30% too narrow, by our tests.", "With spin–orbit coupling a gap in r²SCAN+rVV10 is usually too narrow, so it needn't be nearer the real one than the gap without.", "Its values with spin–orbit coupling are our DFT code's without it, plus the changes that VASP finds in r²SCAN, since our DFT code can't add it with our PAW files that hold 4f electrons in the core."], "structure": {"cell": {"a": 7.697, "b": 4.443, "c": 8.494, "beta": 107.59}, "sites": [["K", "1a", 0, 0, 0], ["K", "1e", 0.5, 0.5, 0], ["Er", "1f", 0, 0.5, 0.5], ["Y", "1g", 0.5, 0, 0.5], ["Te", "2m", 0.2345, 0, 0.71], ["Te", "2n", 0.2604, 0.5, 0.2887]], "relaxed_in": "r²SCAN+rVV10", "before_relaxation": {"source": "a calculated one from the Alexandria database", "space_group": "P2/m", "cell": {"a": 7.764, "b": 4.483, "c": 8.637, "beta": 107.43}, "sites": [["K", "1a", 0, 0, 0], ["K", "1e", 0.5, 0.5, 0], ["Er", "1f", 0, 0.5, 0.5], ["Y", "1g", 0.5, 0, 0.5], ["Te", "2m", 0.2337, 0, 0.7074], ["Te", "2n", 0.2621, 0.5, 0.2917]]}}, "values": {"formation_energy_eV_per_atom": -1.652, "energy_above_hull_meV_per_atom": 0, "band_gap_eV": 1.58, "gap_is_direct": true, "least_direct_gap_eV": 1.58, "density_g_per_cm3": 5.07, "volume_Å3_per_atom": 34.61, "magnetic_order_without_4f_moments": "none", "formation_energy_with_spin_orbit_eV_per_atom": -1.638, "band_gap_with_spin_orbit_eV": 1.28, "least_direct_gap_with_spin_orbit_eV": 1.28, "dimensions_of_bonding": 3, "is_polar": false, "nearest_neighbours_Å": {"Er–Te": 3.07, "Y–Te": 3.09, "K–Te": 3.46}, "neighbours": {"K1": "6 Te (4 at 3.46 and 2 at 3.47 Å) [KTe₆ octahedron, angles 79 to 101°]", "K2": "6 Te at 3.48 Å [KTe₆ octahedron, angles 79 to 101°]", "Er": "6 Te at 3.07 Å [ErTe₆ octahedron]", "Y": "6 Te at 3.09 Å [YTe₆ octahedron]", "Te1": "2 Er at 3.07 Å, 1 Y at 3.09 Å and 3 K (1 at 3.47 and 2 at 3.48 Å)", "Te2": "1 Er at 3.07 Å, 2 Y at 3.09 Å and 3 K (2 at 3.46 and 1 at 3.48 Å)"}, "lowest_mixture_of_other_formulas": [{"formula": "KErTe2", "space_group": "R-3m", "share_of_atoms": 0.5, "formation_energy_eV_per_atom": -1.638, "structure_is_from": "the Materials Project"}, {"formula": "KYTe2", "space_group": "R-3m", "share_of_atoms": 0.5, "formation_energy_eV_per_atom": -1.666, "structure_is_from": "the Materials Project"}], "energy_above_that_mixture_meV_per_atom": 0}, "notes_on_the_results": {"notes": ["Through its 6 Te, Er shares edges with 2 Er and 4 Y. Through its 6 Te, Y shares edges with 4 Er and 2 Y. That count leaves out K.", "No moments survive from a start with parallel spins.", "The band gap is direct, at Γ. The conduction bands are as low at the zone-boundary point k = (0.5, 0.5, −0.5), to within 0.01 eV. Here k is in the reciprocal axes of the conventional cell.", "In VASP's r²SCAN, the gap with spin–orbit coupling is 1.32 eV, against 1.62 eV without it. Its band edges weren't searched for again with spin–orbit coupling, so its gap with that may be too wide."], "on_the_method": {"known_error": "On compounds with a large volume per atom in our tests, it missed measured formation enthalpies by 0.06 eV per atom and volumes by 1.7% on average. Its competing phases and elements may have used any of our builds. Put on one zero, their energies agreed within 0.13 meV per atom in nine of ten, but about one magnetic run in fifty ended in another state."}}, "run_times": {"relaxation_and_ground_state": ["The learned potential PET-OMat, first guess at the structure, which DFT may not use (8 atoms): 11 s on 4 vCPUs (AMD EPYC).", "Our DFT code, r²SCAN+rVV10 single point, 2 runs (8 atoms): 20 s (140 k-points) and 25 s (32 k-points, spin-polarised) on 4 vCPUs (Intel Xeon).", "Our DFT code, r²SCAN+rVV10 relaxation (8 atoms, 32 k-points, 5 steps): 28 s on 4 vCPUs (Intel Xeon).", "Our DFT code, r²SCAN+rVV10 single point with band energies (8 atoms, 32 k-points, bands at 96 k-points): 12 s on 16 vCPUs (Intel Xeon).", "Our DFT code, r²SCAN+rVV10 single point with band energies (8 atoms, 32 k-points, bands at 21 k-points): 15 s on 4 vCPUs (Intel Xeon)."]}}